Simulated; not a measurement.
{"step": "COOH* → CO* + OH*", "face": "NiSi(010)", "about": "Part of a network of reactions for the thermal atomic layer deposition of NiSi on itself. The slab was cut from the crystal at rev-vdW-DF2's lattice (a = 5.156, b = 3.364, c = 5.600 Å), and is 6.7 Å thick, with its lowest 40% of atoms held and Ni and Si outermost. In rev-vdW-DF2 its surface energy is 16% above that of the lowest face that was tried, (111), at chemical potentials midway between those of the film's equilibria with its two neighbouring solids. In rev-vdW-DF2's tests of this slab with Cl, CO and an adatom, a finer k-mesh than the energies' moved an energy of adsorption by up to 0.01 eV (0.9%), a wider cell (where the site was the same) by 0.05 eV (3.9%), and more held layers by 0.03 eV (2.3%), where the percentages are of those energies' mean size. Large adsorbates in the wide cell also shift the top atoms sideways, by up to 0.5 Å, which those tests don't cover. ", "method": "Plane-wave PAW DFT in our DFT code. rev-vdW-DF2 made the structures and vibrations, from starts that learned potentials proposed, and r²SCAN+rVV10, optB88-vdW and RPBE are single points on those structures. optB88-vdW is close kin to rev-vdW-DF2, so their agreement shows little, and RPBE has no dispersion, so it binds large fragments too weakly. A star marks what is adsorbed. Each fragment is alone in its cell on a clean face, where a film that grows is crowded and rough. Energies are electronic, with no zero-point energy unless they say so. The slab is Ni40Si40, with its lowest 32 atoms held, in a cell of 1.16 nm² by 22.5 Å, with a dipole correction. Its k-mesh is 2×2 shifted for structures and 3×3 shifted for energies, which are extrapolated from a Gaussian smearing of 0.2 eV. Each energy had a search for lower electronic states. rev-vdW-DF2's also tested for a magnet, and the other methods have spin only where it found one. Wavenumbers are with the slab held still, so by the reduced mass the stretch of a bond to one of its atoms is too low, by up to about half where that atom is much the lighter. Reactants and products are each at their lowest found, and apart, from runs that aren't among those timed here. Atoms count as bonded within 1.22 times the sum of their covalent radii plus 0.1 Å, and hollows of different stacking aren't told apart.", "search": "The learned potential PET-MAD began 18 scans and 40 guesses with the bonds half made, and refined the lowest, which it also tried at 24 other places. Another learned potential climbed from 32 copies of the lowest tops. DFT tried 2 of the lowest paths, and a lower one may exist. Moves between sites and conformers are taken to be faster than the step. One calculator jumped between all these structures, which is the likely cause of any warning on its trajectory's energy.", "known_errors": ["Against 15 barriers of small molecules on Ru, Rh, Ir and NiAl, derived from measurements (three are those of functionals that match molecular beams, one of them RPBE), the mean absolute error was 0.41 eV (46% of the mean size) in rev-vdW-DF2, 0.50 (55%) in r²SCAN+rVV10, 0.35 (39%) in optB88-vdW and 0.16 (18%) in RPBE. On average rev-vdW-DF2 put the 7 from the gas 0.56 eV (77%) too low, the 5 splittings on the surface 0.29 eV (31%) too low and the 3 recombinations 0.28 eV (22%) too high. In rev-vdW-DF2, 29 differences between them of over 0.2 eV (0.87 on average) were 58% off, and 86% had the right sign. So rev-vdW-DF2 missed our pass mark (0.2 eV and 25%, with differences under 50% off and 85% right in sign). RPBE met it. Trends between faces are barely tested. No measured case had a halogen, a precursor or a large ligand, or was on Mo or a silicide.", "A random 162 steps were searched again on PET-MAD alone, about three times as hard and from another seed. In rev-vdW-DF2 its top was over 0.1 eV lower (about 14% of a typical barrier) in 24, and that much higher in 11. Only 10 of the lower ones were converged saddles that lead to the products, and those were at most 0.5 eV lower.", "As a test of the program alone, VASP made r²SCAN+rVV10 single points on the same structures for 1099 steps of smaller fragments without spin. Its barriers differed from our DFT code's by a mean 0.004 eV (0.6% of their mean size), and by at most 0.03."], "outcome": "The top is a saddle that was converged on DFT's forces, with a negative curvature along its mode. DFT relaxations from its two sides gave the structures before and after it. Those could stop at 0.05 eV/Å, so either may be a shelf and no true minimum. The saddle's mode hardly changes the reacting C–O distance, so it's mainly another motion, such as a turn, a slide or an approach to the slab.", "top_above_the_reactants_eV": {"rev-vdW-DF2": 0.63, "r²SCAN+rVV10": 0.75, "optB88-vdW": 0.6, "RPBE": 0.47, "range": "0.28 eV, 46% of their mean size (0.15 eV without RPBE)"}, "reaction_energy_eV": {"rev-vdW-DF2": -0.65, "r²SCAN+rVV10": -0.67, "optB88-vdW": -0.73, "RPBE": -0.83, "range": "0.18 eV, 25% of their mean size (0.08 eV without RPBE)", "signs": "agree"}, "rates": {"about": "By transition-state theory, at kT/h over the highest in free energy of the top and the two sides, with no tunnelling, diffusion or count of equivalent paths. Where two fragments meet, a constant is per site, and is to be multiplied by both coverages. The adsorbate's atoms vibrate harmonically on a rigid slab, with imaginary modes and those under 50 cm⁻¹ raised to that, which understates the entropy of what is loosely bound.", "°C": [200, 300, 400], "forward": {"rev-vdW-DF2_zero_point_change_to_the_top_eV": -0.04, "rev-vdW-DF2_prefactor_over_the_top_at_300_°C_per_s": "2.2e+13", "log10_rate_constant_per_s": {"rev-vdW-DF2": [7.0, 8.2, 9.0], "r²SCAN+rVV10": [5.8, 7.2, 8.1], "optB88-vdW": [7.4, 8.5, 9.3], "RPBE": [8.7, 9.6, 10.2], "range": [2.9, 2.4, 2.1], "range_without_RPBE": [1.6, 1.3, 1.2]}}, "backward": {"rev-vdW-DF2_zero_point_change_to_the_top_eV": 0.05, "rev-vdW-DF2_prefactor_over_the_top_at_300_°C_per_s": "6.5e+11", "log10_rate_constant_per_s": {"rev-vdW-DF2": [-2.3, 0.1, 1.8], "r²SCAN+rVV10": [-3.7, -1.0, 0.8], "optB88-vdW": [-2.8, -0.3, 1.5], "RPBE": [-2.5, -0.1, 1.6], "range": [1.4, 1.1, 1.0], "range_without_RPBE": [1.4, 1.1, 1.0]}}}, "in_rev-vdW-DF2": {"apart": {"COOH*": "O to 1 Si; C to 1 Ni", "CO*": "C to 1 Ni", "OH*": "O to 1 Si"}, "along_the_path": {"before": {"eV_against_the_top_on_the_structures_mesh": -0.6, "parting_C2–O3_Å": 1.32, "bonded": "O to 1 Si; C to 1 Si"}, "top": {"eV_against_the_top_on_the_structures_mesh": 0.0, "parting_C2–O3_Å": 1.42, "bonded": "C to 1 Si"}, "after": {"eV_against_the_top_on_the_structures_mesh": -1.07, "parting_C2–O3_Å": 3.91, "bonded": "C to 2 Si; O to 1 Si"}}, "at_the_top": {"bonds_to_the_slab_Å": {"C2–Si(s)": [1.95]}, "own_bonds_Å": {"O1–C2": 1.21, "C2–O3": 1.42, "O3–H4": 0.98}, "bader_charge_e": -0.77, "bader_charges_e": {"O1": -1.12, "C2": 0.86, "O3": -1.08, "H4": 0.57}, "work_function_eV": {"clean": 5.01, "with_it": 4.92}, "largest_move_of_a_slab_atom_Å": 0.14, "wavenumbers_cm-1": "74i 46 84 257 262 465 592 610 851 1176 1709 3503", "structure_Å": "O1 0.00 0.00 2.69; C2 -0.26 -0.73 1.77; O3 -0.03 -2.13 1.89; H4 0.39 -2.28 2.77; Si(s) -1.03 -0.27 0.04"}}, "run_times": ["a search for a fragment's poses with the learned potential PET-MAD (84 atoms): 520 s on 16 vCPUs (AMD EPYC).", "a search for a step's saddles with the learned potential PET-MAD (84 atoms): 3,196 s on 16 vCPUs (Intel Xeon).", "rev-vdW-DF2 search for a saddle and its ends in our DFT code, with the learned potential PET-MAD choosing the steps (84 atoms): 900 s on 16 vCPUs (AMD EPYC).", "rev-vdW-DF2 relaxation of a slab in our DFT code (80 atoms): 40 s on 16 vCPUs (Intel Xeon).", "rev-vdW-DF2 single point on a slab in our DFT code, with a search for lower electronic states, 3 runs (80 to 84 atoms): 25 to 800 s each on 16 vCPUs (AMD EPYC, Intel Xeon).", "r²SCAN+rVV10 single point on a slab in our DFT code, with a search for lower electronic states, 2 runs (80 to 84 atoms): 238 to 243 s each on 16 vCPUs (Intel Xeon).", "optB88-vdW single point on a slab in our DFT code, with a search for lower electronic states, 2 runs (80 to 84 atoms): 48 to 81 s each on 16 vCPUs (Intel Xeon).", "RPBE single point on a slab in our DFT code, with a search for lower electronic states, 2 runs (80 to 84 atoms): 28 to 47 s each on 16 vCPUs (AMD EPYC).", "searches for saddles and their ends with a learned potential, and not DFT (84 atoms): 19 s on one shared H100.", "rev-vdW-DF2 force constants of an adsorbate by finite differences in our DFT code (84 atoms): 427 s on 16 vCPUs (Intel Xeon)."]}